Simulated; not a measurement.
{"formula": "Ti2Co2RhIrSi2", "space_group": "P-4m2", "property": "Mössbauer parameters", "of": {"nucleus": "193Ir"}, "method": {"name": "r²SCAN", "program": "dft", "known_error": "These runs use the DFT code's usual PAW data, as the ground state did."}, "notes": ["The hyperfine field rests on the calculated magnetic order, leaves out its orbital and dipolar parts, which can be as large, and isn't given as a value. It has hardly been tested at this nucleus, and may be several times off.", "Spin–orbit coupling is left out, which can move the gradients at and beside Ir. In our tests it moved some heavy elements' by next to nothing, and Bi's in Bi₂Se₃ by over half.", "The gradients are those of the magnetic state, whose order, uneven filling of the orbitals or slight distortion can give a site a gradient or an asymmetry that the structure's symmetry forbids.", "The remaining notes are on the crystal's structure and ground state.", "r²SCAN puts the magnetic metals Cr, Fe and Co too low in energy beside many of their compounds, so one that has been made can seem unstable, most of all where that element is among its competing phases.", "The ground state's two gaps alone don't show whether spin–orbit coupling has inverted the bands.", "r²SCAN can give a metal moments that are too large, or that the real one lacks, and can choose the wrong order."], "values": {"sites": {"Ir": {"isomer_shift_mm_per_s": 0.77, "quadrupole_splitting_mm_per_s": -0.02, "Vzz_1e21_V_per_m2": -0.157, "asymmetry": 0, "Vzz_axis": "along c", "contact_hyperfine_field_T": null}}}, "structure": {"cell": {"a": 4.186, "c": 5.919}, "sites": [["Ti", "2g", 0, 0.5, 0.2482], ["Co", "1a", 0, 0, 0], ["Co", "1c", 0.5, 0.5, 0.5], ["Rh", "1b", 0.5, 0.5, 0], ["Ir", "1d", 0, 0, 0.5], ["Si", "2g", 0, 0.5, 0.7509]], "relaxed_in": "r²SCAN", "starting_structure": "a calculated one from the Open Quantum Materials Database"}, "ground_state": {"method": "r²SCAN", "program": "dft", "energy_above_hull_meV_per_atom": 44, "magnetic_order": "ferromagnetic"}, "notes_on_the_results": {"notes": ["The parameters are for atoms at rest. Velocities are for the γ ray of 73 keV. The splitting has the sign of eQVzz, for the ground level's tabulated quadrupole moment Q of +751 mb (Stone, IAEA, INDC(NDS)-0833, 2021).", "At Ir the calculation gives a contact hyperfine field of +92.9 T, counted as positive along the crystal's net spin moment.", "By Löwdin's projections in the DFT code, Ir's d orbitals hold 8.06 electrons, and dxy + dx²−y² − (dxz + dyz)/2 − dz² is 0.00, with z along the axis of Vzz. These counts move charge from anions to cations, so they compare only between sites with like neighbours, and to about 0.03 electron. A positive imbalance makes Vzz more positive, but uneven p orbitals, which aren't counted, often outweigh it.", "The isomer shift is against Ir metal, from the density at the nucleus by a straight line that is fitted to the measured shifts of 7 sites. So few sites make the known error itself unsure, and five of them are complex ions, which we calculated in salts of our own choice."]}, "run_times": {"this_property": ["r²SCAN single point with electric field gradients (8 atoms, 3,872 k-points, spin-polarised): 2.5 min on 16 vCPUs (Intel Xeon).", "r²SCAN single point with electric field gradients on a coarser k-mesh as a check (8 atoms, 1,792 k-points, spin-polarised): 3.7 min on 4 vCPUs (Intel Xeon).", "r²SCAN single point (8 atoms, 864 k-points, spin-polarised): 2.6 min on 4 vCPUs (Intel Xeon).", "Together these used 65 vCPU-minutes."]}}